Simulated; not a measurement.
{"formula": "Sr2PuO5", "space_group": "C2/c", "property": "effective masses", "method": {"name": "r²SCAN without spin–orbit coupling or phonons, as the bare bands' conductivity masses, averaged over each edge's carriers at 300 K", "program": "The DFT code and BoltzTraP2 26.3.1"}, "notes": ["A carrier's mass is the harmonic mean over directions.", "The distance to the next band is the least at one k-point, among the states within 0.1 eV of the edge.", "The masses are averaged over magnetic domains.", "The moments are held in their order, which a real crystal may have lost at 300 K. Another order, even of nearly the same energy, can halve or double a heavy mass.", "Values are capped at 50 mₑ. A heavier mass is only rough, and the interpolation's noise can make it far too light.", "In reality an actinide's 5f bands are much changed by spin–orbit coupling and by correlation, which are left out, so the figures for any edge that is made of them are only a rough guide.", "The remaining notes are on the crystal's structure and ground state.", "A partly filled 5f shell has several states in r²SCAN, and a calculation can end in one that is up to 0.1 eV per atom above the lowest, with another gap and another ranking of the magnetic orders.", "r²SCAN puts the filled 5f levels of plutonium too high and the empty ones too low, so the real gap may be much wider than r²SCAN's, as it was by 1.5 to 2 eV in our tests of three dioxides.", "With spin–orbit coupling a gap in r²SCAN is usually too narrow, so it needn't be nearer the real one than the gap without.", "r²SCAN can choose the wrong magnetic order, or give one to a crystal that really has none."], "caution": "Some of these results are doubtful; see the notes after them.", "structure": {"cell": {"a": 11.718, "b": 5.67, "c": 8.163, "beta": 109.46}, "sites": [["Sr", "8f", 0.1688, 0.461, 0.3334], ["Pu", "4a", 0, 0, 0], ["O", "4e", 0, 0.1477, 0.25], ["O", "8f", 0.1316, 0.2206, 0.0262], ["O", "8f", 0.1365, 0.2459, 0.6014]], "relaxed_in": "r²SCAN", "starting_structure": "a calculated one from the Alexandria database"}, "values": {"electron_mass_mₑ": 9.7, "electron_masses_by_direction_mₑ": {"along c": 3.3, "normal to the bc plane": "over 50", "along b": "over 50"}, "electron_density_of_states_mass_mₑ": 11, "effective_density_of_conduction_states_at_300_K_per_cm3": 9.2e+20, "distance_to_the_next_conduction_band_of_its_spin_eV": 0.11, "hole_mass_mₑ": 9.5, "hole_masses_by_direction_mₑ": {"along c": 4.2, "normal to the bc plane": 16, "along b": "over 50"}, "hole_density_of_states_mass_mₑ": 8.5, "effective_density_of_valence_states_at_300_K_per_cm3": 6.2e+20, "distance_to_the_next_valence_band_of_its_spin_eV": 0.08}, "ground_state": {"method": "r²SCAN", "program": "dft", "energy_above_hull_meV_per_atom": 0, "magnetic_order": "antiferromagnetic", "kind_of_order_is_decided_in_this_method": false}, "notes_on_the_results": {"notes": ["Electrons: 3.33 mₑ along c, 160 normal to the bc plane and 270 along b, with a harmonic mean of 9.68. Their density-of-states mass, with all bands and valleys, is 11.0 mₑ. At the edge's own wavevector, the next band of its spin lies 0.24 eV higher. Among the states within 0.1 eV of the edge, that vertical distance falls to about 0.11 eV.", "Holes: 4.23 mₑ along c, 16.1 normal to the bc plane and 61 along b, with a harmonic mean of 9.53. Their density-of-states mass, with all bands and valleys, is 8.45 mₑ. At the edge's own wavevector, the next band of its spin lies 0.25 eV lower. Among the states within 0.1 eV of the edge, that vertical distance falls to about 0.08 eV.", "The gap of these bands, 0.95 eV, is well under HSE06's, 2.78, so their edges may be other states than the real ones, or have other shapes.", "The magnetic cell is twice as large as the crystal's primitive cell. That folds the bands, so the next band can be the same one, brought from another wavevector.", "The remaining notes are on the crystal's structure and ground state.", "The ground state's moments on plutonium are the spins alone, without the orbital moments that spin–orbit coupling brings. The real moments on plutonium, and their order, may be quite different, or they may vanish.", "The magnetic order is undecided, since the lowest states are too close to rank with confidence.", "The gap depends on the order: in r²SCAN and on the same k-points, another state, with a net moment of 2.0 μB per formula unit, has a gap that is 0.11 eV narrower.", "The ground state's band edges weren't searched for again with spin–orbit coupling, so its gap with that may be too wide."], "on_the_method": {"known_error": "We have no test on magnets or on bands as narrow as its electrons' and holes', whose masses depend strongly on the functional, and whose real carriers often hop as small polarons."}}, "run_times": {"this_property": ["r²SCAN single point with band energies, 5 runs (32 atoms, 120 k-points, spin-polarised): from 99 s (bands at 62 k-points) to 23 min (bands at 283 k-points) on 16 vCPUs, summing to 41 min.", "BoltzTraP2, band interpolation and Boltzmann transport (32 atoms, 12 bands, 594 irreducible k-points): 7 s on 4 vCPUs (Intel Xeon).", "Together these used 11 vCPU-hours."]}}